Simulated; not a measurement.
{"formula": "Mn7SbO8(AsO4)", "space_group": "Imma", "property": "Bader charges", "method": {"name": "r²SCAN+U (U = 1.7 eV on Mn), with Bader's analysis of the density", "program": "our DFT code", "known_error": "In our tests on over 100 crystals, our DFT code's and VASP's mean charges of an element differed by 0.01 e in the median, and by about 0.3 e at most, in perchlorates, where our DFT code's match a calculation with all the electrons."}, "notes": ["Sites are numbered by element in the order of the structure's list, and are given only where an element's atoms differ by 0.05 e or more.", "A Bader charge is not an oxidation state: in a salt it's usually smaller, and in an alloy it also counts how the atoms share the space.", "Our own script averages the atoms' charges, and gives any maximum of the density on a bond between two like atoms of a non-metal or metalloid to those atoms.", "The values leave out spin–orbit coupling.", "The remaining notes are on the crystal's structure and ground state.", "A non-collinear magnetic order, of which none was calculated, may be lower.", "In our tests on oxides of divalent Mn or Ni, the gap in r²SCAN with a U was mostly too narrow, by up to 1.8 eV.", "r²SCAN+U can choose the wrong magnetic order, or give one to a crystal that really has none."], "caution": "The crystal's structure or ground state is in some doubt; see the notes after the results.", "structure": {"cell": {"a": 6.143, "b": 18.97, "c": 8.797}, "sites": [["Mn", "4c", 0.25, 0.25, 0.25], ["Mn", "8g", 0.25, 0.0935, 0.25], ["Mn", "8h", 0, 0.0736, 0.631], ["Mn", "8h", 0, 0.1664, 0.9749], ["Sb", "4a", 0, 0, 0], ["As", "4e", 0, 0.25, 0.6206], ["O", "8h", 0, 0.0103, 0.225], ["O", "8h", 0, 0.1715, 0.2163], ["O", "8h", 0, 0.1763, 0.7302], ["O", "8i", 0.23, 0.25, 0.5118], ["O", "16j", 0.2223, 0.077, 0.9949]], "relaxed_in": "r²SCAN+U (U = 1.7 eV on Mn)", "starting_structure": "a measured one from the Crystallography Open Database"}, "values": {"mean_charges_e": {"Mn": 1.52, "Sb": 3.02, "As": 2.79, "O": -1.37}, "charges_of_unlike_sites_e": {"O1": -1.38, "O2": -1.45, "O3": -1.31, "O4": -1.32, "O5": -1.39}, "mean_basin_volumes_Å3": {"Mn": 10.7, "Sb": 8.9, "As": 7.9, "O": 13.7}}, "ground_state": {"method": "r²SCAN+U", "program": "our DFT code", "energy_above_hull_meV_per_atom": 0, "magnetic_order": "ferrimagnetic", "kind_of_order_is_decided_in_this_method": false}, "notes_on_the_results": {"notes": ["The remaining notes are on the crystal's structure and ground state.", "The magnetic order is undecided, since the lowest states are too close to rank with confidence.", "The gap depends on the order: in r²SCAN+U and on the same k-points, another state, with opposed spins and no net moment, has a gap that is 0.51 eV narrower.", "In its magnetic order, a distortion shifts atoms by up to 0.01 Å, which is averaged out in the structure that is given."]}, "run_times": {"this_property": ["Our DFT code, r²SCAN+U single point with Bader charges (42 atoms, 72 k-points, spin-polarised): 2.9 min on 16 vCPUs (Intel Xeon)."]}}